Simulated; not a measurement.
{"formula": "MgCdZn2O4", "space_group": "I-42m", "property": "second-order optical susceptibility", "method": {"name": "r²SCAN perturbation theory to third order, for the electrons at low frequency with the ions held", "program": "The DFT code, with our own scripts for the figures over directions", "known_error": "In our tests on CdTe, ZnGeP₂, GaAs and ZnO, whose gaps in r²SCAN are under 1.5 eV, the largest entries were 1.2, 1.2, 1.35 and 3.2 times those measured with infrared light (ZnO's by Zu et al., arXiv:2304.14532), and a smaller entry was far rougher."}, "notes": ["The response has local fields but no excitons, and keeps r²SCAN's own gap, which is about 1.3 eV on its k-mesh, though a mesh can miss the band edges.", "d is half of χ⁽²⁾, in Voigt's notation with x, y and z along a, b and c. Symmetry, and Kleinman's at low frequency, gives the entries that aren't listed, and all change sign in the inverted crystal.", "A powder's d is Kurtz and Perry's root mean square over orientations, which ignores phase matching. The largest d is a size, without its sign.", "Miller's ratio is the powder's d over the cube of the mean linear susceptibility.", "A direction in square brackets is a lattice vector's.", "r²SCAN can make the gap of an oxide of Zn far too narrow and the electrons' response too large, as in our tests it made ZnO's d₃₃ three times what Zu et al. (arXiv:2304.14532) measured.", "The remaining notes are on the crystal's structure and ground state.", "The gap of an oxide of Zn, Cd, In or tetravalent Sn in r²SCAN is often half the real one."], "values": {"powder_d_pm_per_V": 11.2, "largest_d_with_pump_and_harmonic_polarised_alike_pm_per_V": 15.3, "light_polarised_for_that_d": "along [221]", "d_pm_per_V": {"d14": -13.2}, "refractive_indices_for_light_polarised": {"across c": 2.049, "along c": 2.047}, "miller_ratio_pm_per_V": 0.343}, "structure": {"cell": {"a": 4.715, "c": 9.195}, "sites": [["Mg", "2a", 0, 0, 0], ["Cd", "2b", 0, 0, 0.5], ["Zn", "4d", 0, 0.5, 0.25], ["O", "8i", 0.2293, 0.2293, 0.1334]], "relaxed_in": "r²SCAN", "starting_structure": "a calculated one from the Alexandria database"}, "ground_state": {"method": "r²SCAN", "program": "dft", "energy_above_hull_meV_per_atom": 72, "magnetic_order": "none"}, "run_times": {"this_property": ["r²SCAN DFPT Raman tensors and χ⁽²⁾ with their ground state (8 atoms, 5×5×5 k-mesh, 9×9×9 k-mesh for the density and further k-points of its own for the field's response): 2.0 min on 16 vCPUs (AMD EPYC)."]}}